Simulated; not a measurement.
{"formula": "Ti2Ge", "space_group": "Pnma", "property": "relaxed structure and formation energy", "method": {"name": "r²SCAN", "program": "dft", "known_error": "On alloys and other crystals with few anions or none in our tests, it missed measured formation enthalpies by 0.05 eV per atom and volumes by 1.5% on average. Its competing phases and elements may have used any of our builds. Put on one zero, their energies agreed within 0.13 meV per atom in nine of ten, but about one magnetic run in fifty ended in another state."}, "notes": ["A learned potential took the relaxation's first steps, and DFT finished it. No distortion of lower symmetry was looked for, except any that an order of spins or orbitals brings, so the crystal may be unstable against one.", "The hull is built from a list of measured and predicted phases of these elements, in the same method. Most of those were relaxed by a learned potential and then loosely by DFT, which in a few left the potential's cell as it was.", "In our tests the cohesive energies of 22 transition metals missed by 0.4 eV per atom on average, and a compound carries its elements' errors in proportion.", "The states at the Fermi level are averaged over about 0.1 eV.", "A label such as Ti1 counts that element's sites, in the structure's order.", "The formation energy is relative to ω-Ti (lower in r²SCAN than its usual form) and diamond Ge.", "r²SCAN can give a metal moments that are too large, or that the real one lacks, and can choose the wrong order."], "caution": "Some of these results are doubtful; see the notes after them.", "values": {"formation_energy_eV_per_atom": -0.633, "energy_above_hull_meV_per_atom": 37, "cohesive_energy_eV_per_atom": 5.05, "band_gap_eV": 0.0, "states_at_fermi_level_per_eV_per_atom": 0.49, "unenhanced_sommerfeld_coefficient_mJ_per_K2_per_mol_of_atoms": 1.15, "density_g_per_cm3": 5.66, "volume_Å3_per_atom": 16.46, "magnetic_order": "antiferromagnetic", "kind_of_order_is_decided_in_this_method": false, "net_moment_μB_per_formula_unit": 0.0, "dimensions_of_bonding": 3, "is_polar": false, "nearest_neighbours_Å": {"Ti–Ge": 2.57}, "neighbours": {"Ti1": "5 Ge (2 at 2.66, 2 at 2.79 and 1 at 2.80 Å) and 8 Ti at 2.92 to 3.41 Å", "Ti2": "4 Ge (1 at 2.57, 2 at 2.58 and 1 at 2.68 Å) and 8 Ti at 2.71 to 3.41 Å", "Ge": "9 Ti at 2.57 to 2.80 Å"}, "shortest_distances_of_other_pairs_Å": {"Ge–Ge": 3.58}, "lowest_mixture_of_other_formulas": [{"formula": "Ti5Ge3", "space_group": "P6_3/mcm", "share_of_atoms": 0.889, "formation_energy_eV_per_atom": -0.75, "structure_is_from": "the Materials Project"}, {"formula": "Ti", "share_of_atoms": 0.111}], "energy_above_that_mixture_meV_per_atom": 33}, "structure": {"cell": {"a": 6.726, "b": 3.575, "c": 8.213}, "sites": [["Ti", "4c", 0.0511, 0.25, 0.1669], ["Ti", "4c", 0.1295, 0.25, 0.564], ["Ge", "4c", 0.2404, 0.25, 0.8633]], "relaxed_in": "r²SCAN", "before_relaxation": {"source": "a calculated one from the Alexandria database", "space_group": "Pnma", "cell": {"a": 6.806, "b": 3.529, "c": 8.247}, "sites": [["Ti", "4c", 0.0513, 0.25, 0.1688], ["Ti", "4c", 0.1275, 0.25, 0.5697], ["Ge", "4c", 0.2408, 0.25, 0.867]]}}, "notes_on_the_results": {"notes": ["The crystal lies 37 meV per atom above another structure of this formula, one from Alexandria in space group P-62m. That structure has a formation energy of −0.670 eV per atom and 16.2 Å³ per atom, and is listed with 9 atoms in its primitive cell. On its own mesh of k-points, that structure's gap is zero in r²SCAN.", "The magnetic order is undecided, since the lowest states are too close to rank with confidence.", "In its magnetic order, a distortion strains the crystal by up to 0.4% and shifts atoms by up to 0.01 Å, which is averaged out in the structure that is given."]}, "run_times": {"relaxation_and_ground_state": ["The learned potential PET-MAD, first guess at the structure, which DFT may not use (12 atoms): 11 s on 4 vCPUs (AMD EPYC).", "r²SCAN single point, 2 runs (12 atoms): 11 s (240 k-points, light settings) and 27 s (60 k-points, spin-polarised) on 4 vCPUs (Intel Xeon).", "r²SCAN single point, 19 runs (spin-polarised): from 7 s (12 atoms, 288 k-points, light settings) to 2.1 min (24 atoms, 108 k-points, light settings) on 16 vCPUs, summing to 13 min.", "r²SCAN relaxation, 2 runs (spin-polarised): 38 s (12 atoms, 192 k-points, 6 steps) and 92 s (24 atoms, 108 k-points, 5 steps) on 16 vCPUs (Intel Xeon).", "r²SCAN single point with band energies (24 atoms, 210 k-points, bands at 192 k-points, spin-polarised): 1.9 min on 16 vCPUs (AMD EPYC).", "Together these used 4.5 vCPU-hours."]}}